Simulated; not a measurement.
{"property": "binding energies and charge levels of a defect pair", "host": "rhombohedral LaAlO₃", "formula": "LaAlO3", "space_group": "R-3c", "defect": "Ca on a site of La next to a vacancy of O", "symbol": "Ca_La–v_O", "method": "The defects' values and the gaps are calculated by DFT, and not measured. The main ones are the hybrid HSE06's, with PBE0's and r²SCAN's beside them where those were obtained. The program is the DFT code, a plane-wave PAW code, at 420 eV, with one mean-value k-point in each supercell. In every functional the cell is held at r²SCAN's lattice, and the host's sites and the distances between them are r²SCAN's. At each charge r²SCAN relaxed many starts in the small cell (sites, bonds made or broken, spins and random moves), and the best of those in the main cell. HSE06 then relaxed the best few at the charges that might be stable, with further starts where a carrier might settle on one atom. PBE0, whose gap is wider, relaxed HSE06's lowest states again. Charged cells have Kumagai and Oba's correction (Phys. Rev. B 89, 195205), by our own code, with the static permittivity. Band edges are the perfect crystal's in the same functional, a hybrid's from a coarse mesh plus r²SCAN's change to a fine one, and they aren't shifted to the measured gap. A hybrid's band edges have the atoms where its own relaxed perfect supercell has them. As a check of the size, r²SCAN's lowest structures were relaxed again in the large cell. There is no spin–orbit coupling, dispersion term or vibrational energy. Each run's spin is collinear and fixed. Open shells with no net spin were tried only on dangling bonds in a covalent crystal, or where some moments had turned over by themselves. Holes on separate anions were mostly tried only with parallel spins, so their net spin is undecided.", "known_error": "Against 60 measured levels of pairs, most of them in Si and none a deep one in an oxide, this method's HSE06 missed by 0.09 eV on average and by at most 0.42, so close levels or spins may be in the wrong order, and 14 of the 60 came out metastable or at or beyond a band's edge. Against 18 measured binding energies HSE06 missed by 0.21 eV on average and by at most 0.74, nearly always binding too strongly. Other functionals' values weren't checked against measurements. Levels in wide-gap oxides and nitrides are probably less sure, since they move with the share of exact exchange. The large cell moved about 95% of r²SCAN's levels and bindings by 0.09 eV or less, though it tends to move a layered host's further. Searching 61 defects again, with three times the random moves, found a lower state in HSE06 for 5 of them, by 0.2 to 0.5 eV, and at 7 of 183 stable charges.", "definitions": "The two parts are nearest neighbours of their kinds of site, and an interstitial lies beside its partner or on an atom beside it. A binding energy is the separate parts' energy less the pair's, so it's positive where they attract. At a fixed charge the parts share it in the cheapest way that their counted states allow, which may leave a hole (h⁺) or an electron (e⁻) to the crystal. At a given Fermi level each has its own stable charge, and electrons come and go at that level. A neutral defect is the lowest of its neutral state and its charged ones with their carriers given to the crystal, at the band's edge or self-trapped. Each charge has the lowest sites, shape and spin that were found for it, so a level may join states on unlike sites. Levels are thermodynamic. Stable charges, structures and unlabelled values are HSE06's. A level at or just beyond an edge is of a localised state, and may lie inside the real gap, above all where HSE06's is too narrow. Another functional's values are for the same charges, from its own valence band, and may lie outside its own gap. They're left out where no such state was obtained in it, or its lowest isn't counted. A state isn't counted if a carrier has over 30% of its weight spread on the far half of the atoms, so shallow, hydrogen-like levels are missing, and such a donor or acceptor shows as charged across the gap. Nor is one in which the host breaks down at an extreme charge, by joining its anions with more holes than the parts bring or by further atoms leaving their sites, though most that have a milder charge's shape do count, as do most pairs with v_O at +2. Such states weren't searched in full. A state's energy is its cell's less the perfect cell's, with its electrons exchanged at the valence band's top and no reservoir for its atoms. Its nearest atoms are in Å from its middle. An atom's moment is the spin in its share of the cell, which can be a neighbour's dangling bond's. A small v is a vacancy.", "notes_with_values_in_HSE06_unless_they_name_another_method": ["Some of these results are doubtful; see the notes after them."], "band_gap_eV": {"HSE06": 5.46, "PBE0": 6.2, "r2SCAN": 4.4}, "binding_energies": {"at_fixed_charge": [{"reaction": "Ca_La(0) + v_O(+2) → Ca_La–v_O(+2)", "binding_eV": {"HSE06": 0.2, "PBE0": 0.2}}, {"reaction": "Ca_La(-1) + v_O(+2) → Ca_La–v_O(+1)", "binding_eV": {"HSE06": 0.43, "PBE0": 0.43, "r2SCAN": 0.42, "r2SCAN_in_the_large_cell": 0.42}}, {"reaction": "Ca_La(-1) + v_O(+1) → Ca_La–v_O(0)", "binding_eV": {"HSE06": 0.15, "PBE0": 0.15, "r2SCAN": 0.14, "r2SCAN_in_the_large_cell": 0.14}}, {"reaction": "Ca_La(-1) + v_O(0) → Ca_La–v_O(-1)", "binding_eV": {"HSE06": -0.07, "PBE0": -0.08, "r2SCAN": -0.09, "r2SCAN_in_the_large_cell": -0.08}}], "by_fermi_level_in_HSE06": [{"fermi_level": "the valence band's top", "reaction": "Ca_La(+1) + v_O(+2) + e⁻ → Ca_La–v_O(+2)", "binding_eV": {"HSE06": 0.07}}, {"fermi_level": "mid-gap", "reaction": "Ca_La(-1) + v_O(+2) → Ca_La–v_O(+1)", "binding_eV": {"HSE06": 0.43}}, {"fermi_level": "the conduction band's bottom", "reaction": "Ca_La(-1) + v_O(0) → Ca_La–v_O(-1)", "binding_eV": {"HSE06": -0.07}}], "between_neutral_defects_in_HSE06": {"binding_eV": {"HSE06": 3.8}, "with_their_carriers_in_the_crystal": []}, "further_apart_in_r2SCAN": {"charge": 1, "about": "Some pairings beyond nearest neighbours, on the nearest pair's kinds of site, each relaxed once at its spin, with no search. A negative energy means that it's bound more strongly.", "pairings": [{"sites_apart_Å": 4.56, "energy_above_the_nearest_pair_eV": {"r2SCAN": 0.13}}, {"sites_apart_Å": 4.64, "energy_above_the_nearest_pair_eV": {"r2SCAN": 0.11}}, {"sites_apart_Å": 4.65, "energy_above_the_nearest_pair_eV": {"r2SCAN": 0.13}}, {"sites_apart_Å": 4.74, "energy_above_the_nearest_pair_eV": {"r2SCAN": 0.11}}]}}, "stable_charges_in_HSE06": [2, 1, 0, -1], "charge_transition_levels": [{"transition": "(+2/+1)", "above_valence_band_eV": {"HSE06": 0.04, "PBE0": 0.4}, "below_conduction_band_in_HSE06_eV": 5.43}, {"transition": "(+1/0)", "above_valence_band_eV": {"HSE06": 3.81, "PBE0": 4.19, "r2SCAN": 3.01, "r2SCAN_in_the_large_cell": 3.04}, "below_conduction_band_in_HSE06_eV": 1.65}, {"transition": "(0/-1)", "above_valence_band_eV": {"HSE06": 4.14, "PBE0": 4.53, "r2SCAN": 3.4, "r2SCAN_in_the_large_cell": 3.4}, "below_conduction_band_in_HSE06_eV": 1.32}], "parts_alone": {"Ca_La": {"stable_charges_in_HSE06": [1, 0, -1], "charge_transition_levels": [{"transition": "(+1/0)", "above_valence_band_eV": {"HSE06": 0.13, "PBE0": 0.49}, "below_conduction_band_in_HSE06_eV": 5.33}, {"transition": "(0/-1)", "above_valence_band_eV": {"HSE06": 0.27, "PBE0": 0.63}, "below_conduction_band_in_HSE06_eV": 5.2}]}, "v_O": {"stable_charges_in_HSE06": [2, 1, 0], "charge_transition_levels": [{"transition": "(+2/+1)", "above_valence_band_eV": {"HSE06": 3.53, "PBE0": 3.91, "r2SCAN": 2.73, "r2SCAN_in_the_large_cell": 2.75}, "below_conduction_band_in_HSE06_eV": 1.94}, {"transition": "(+1/0)", "above_valence_band_eV": {"HSE06": 3.92, "PBE0": 4.3, "r2SCAN": 3.17, "r2SCAN_in_the_large_cell": 3.17}, "below_conduction_band_in_HSE06_eV": 1.54}]}}, "states": [{"method": "HSE06", "charge": 2, "stable_for_fermi_levels_eV": [0.0, 0.04], "net_spin_μB": 1, "structure": "One Ca lies on a 12-fold site of La, with 11 O at 2.40 to 2.87 Å and 1 Al at 3.10 Å. A 6-fold site of O is empty, 2.66 Å from the Ca. Its largest moments, in μB, are 0.51 on O and 0.23 on O.", "energy_eV": {"HSE06": 5004.855}, "of_which_Kumagai_Oba_correction_eV": -0.097, "nearest_atoms": ["Ca 0.61 -1.18 0.03", "Al -2.17 0.49 1.17", "Al 0.77 2.18 -1.22", "O -0.59 -3.25 -0.10", "O 0.78 -2.51 2.09", "O 1.90 -1.79 -2.03", "O -1.81 2.13 1.98", "O 0.45 3.46 0.09", "O -0.84 2.70 -2.03", "O -3.13 1.41 -0.13", "O -0.73 -0.23 2.09", "O 3.17 -1.06 0.02", "O 0.66 0.60 -2.18", "O 1.96 1.36 -0.05", "O -2.07 -0.96 0.00", "O -0.82 -1.65 -2.26", "La 0.70 2.10 2.24", "La -2.07 0.50 -2.29", "O 2.11 -3.54 -0.03", "O 1.94 -0.04 2.24", "La -2.07 3.71 -0.03", "Al 0.65 -4.10 1.06", "Al -2.01 -2.54 -1.12", "Al 0.66 -0.99 3.22", "Al 3.34 -2.60 -1.12", "Al 0.63 -0.99 -3.25"]}, {"method": "HSE06", "charge": 1, "stable_for_fermi_levels_eV": [0.04, 3.81], "net_spin_μB": 0, "structure": "One Ca lies on a 12-fold site of La, with 11 O at 2.42 to 2.91 Å and 1 Al at 3.11 Å. A 6-fold site of O is empty, 2.71 Å from the Ca.", "energy_eV": {"HSE06": 5004.893}, "of_which_Kumagai_Oba_correction_eV": -0.103, "nearest_atoms": ["Ca 0.68 -1.17 0.00", "Al -2.23 0.48 1.19", "Al 0.70 2.17 -1.19", "O -0.66 -3.18 -0.01", "O 3.09 -1.02 0.01", "O 0.65 0.53 -2.04", "O -0.79 -0.30 2.04", "O -0.90 2.63 -2.05", "O -1.83 2.09 2.05", "O -3.21 1.47 -0.06", "O 0.33 3.51 0.05", "O 1.83 -1.95 -2.18", "O 0.76 -2.56 2.19", "O -2.22 -0.92 -0.04", "O 1.91 1.46 0.03", "O 2.03 -3.50 0.00", "La -2.13 0.48 -2.26", "La 0.65 2.08 2.26", "O 1.89 -0.08 2.25", "O -0.89 -1.68 -2.26", "La -2.14 3.71 0.00", "Al 3.25 -2.55 -1.08", "Al 0.59 -4.09 1.08", "Al 0.60 -1.00 3.24", "Al 0.57 -1.02 -3.24", "Al 3.24 0.52 1.09"], "next_state_found": {"method": "HSE06", "higher_by_eV": {"HSE06": 0.03}, "net_spin_μB": 0, "structure": "One Ca lies on a 12-fold site of La, with 11 O at 2.40 to 2.92 Å. A 6-fold site of O is empty, 2.86 Å from the Ca."}}, {"method": "HSE06", "charge": 0, "stable_for_fermi_levels_eV": [3.81, 4.14], "net_spin_μB": 1, "structure": "One Ca lies on a 12-fold site of La, with 11 O at 2.45 to 2.90 Å. A 6-fold site of O is empty, 2.63 Å from the Ca. Its largest moments, in μB, are 0.19 on Al and 0.19 on Al.", "energy_eV": {"HSE06": 5008.704}, "of_which_Kumagai_Oba_correction_eV": 0, "nearest_atoms": ["Ca -1.31 0.00 0.00", "Al 1.48 1.63 1.15", "Al 1.48 -1.63 -1.15", "O -2.47 2.16 -0.03", "O -2.47 -2.16 0.02", "O 2.73 -0.58 -2.11", "O 2.73 0.58 2.11", "O -2.63 -0.61 -2.17", "O -2.63 0.62 2.17", "O 2.87 2.12 -0.04", "O 2.87 -2.12 0.04", "O 0.09 -0.90 -2.16", "O 0.09 0.90 2.16", "O 0.24 2.45 0.01", "O 0.24 -2.45 -0.01", "La 1.45 -1.56 2.20", "La 1.45 1.56 -2.20", "O -1.02 -1.58 2.23", "O -1.02 1.58 -2.23", "O -4.11 0.00 0.00", "La 4.18 0.00 0.00", "Al -3.87 -1.54 -1.08", "Al -3.87 1.54 1.08", "Al -1.21 -0.01 3.25", "Al -1.21 0.01 -3.25", "Al -1.21 -3.07 1.09"], "next_state_found": {"method": "HSE06", "higher_by_eV": {"HSE06": 0.03}, "net_spin_μB": 1, "structure": "One Ca lies on a 12-fold site of La, with 11 O at 2.46 to 2.87 Å. A 6-fold site of O is empty, 2.88 Å from the Ca. Its largest moments, in μB, are 0.18 on Al, 0.18 on Al and 0.13 on La."}}, {"method": "HSE06", "charge": -1, "stable_for_fermi_levels_eV": [4.14, 5.46], "net_spin_μB": 0, "structure": "One Ca lies on a 12-fold site of La, with 11 O at 2.48 to 2.91 Å. A 6-fold site of O is empty, 2.82 Å from the Ca.", "energy_eV": {"HSE06": 5012.847}, "of_which_Kumagai_Oba_correction_eV": 0.226, "nearest_atoms": ["Ca 1.41 0.00 0.00", "Al -1.22 1.54 1.09", "Al -1.22 -1.55 -1.09", "O 3.90 0.01 -0.01", "O 0.16 -2.15 0.04", "La -3.90 0.00 0.00", "O 0.16 2.16 -0.03", "La -1.22 1.52 -2.14", "O 0.02 0.61 2.16", "La -1.22 -1.53 2.15", "O 0.02 -0.63 -2.17", "O -2.66 0.91 2.19", "O -2.65 -0.92 -2.20", "O -2.52 -2.45 -0.02", "O -2.52 2.46 0.02", "O 1.65 1.56 -2.20", "O 1.65 -1.57 2.22", "O 2.73 0.94 2.24", "O 2.73 -0.96 -2.25", "O 2.86 -2.51 -0.03", "O 2.86 2.52 0.04", "Al 1.44 0.00 3.26", "Al 1.44 0.00 -3.26", "Al 1.44 3.08 -1.09", "Al 1.43 -3.08 1.09", "Al 4.10 1.53 1.08"], "next_state_found": {"method": "HSE06", "higher_by_eV": {"HSE06": 0.02}, "net_spin_μB": 0, "structure": "One Ca lies on a 12-fold site of La, with 11 O at 2.47 to 2.89 Å. A 6-fold site of O is empty, 2.55 Å from the Ca."}}], "search": {"charges_tried": [-3, -2, -1, 0, 1, 2], "r2SCAN_relaxations_in_the_small_cell": 203, "r2SCAN_relaxations_in_the_main_cell": 21, "HSE06_relaxations": 12}, "host_crystal": {"lattice": "relaxed in r²SCAN", "primitive_cell_Å": ["-2.6840 1.5496 4.3700", "-2.6840 -1.5496 -4.3700", "0.0000 -3.0992 4.3700"], "atoms_Å": ["La -2.6840 -1.5496 -1.0925", "La -2.6840 -1.5496 5.4625", "Al 0.0000 0.0000 0.0000", "Al -2.6840 -1.5496 2.1850", "O -2.8458 0.0000 3.2775", "O -2.5221 -3.0992 1.0925", "O -3.9450 -2.4646 3.2775", "O -1.4229 -0.6346 1.0925", "O -1.2610 -2.1842 3.2775", "O -4.1069 -0.9150 1.0925"], "static_permittivity_in_r2SCAN_xx_yy_zz": [25.7, 25.7, 28.8], "supercells": {"small": {"atoms": 80, "nearest_image_Å": 10.7}, "main": {"atoms": 160, "nearest_image_Å": 13.1, "matrix": [[-1, 1, -1], [-1, 1, 3], [3, 1, -1]], "k_point": [0.23, -0.23, -0.25]}, "large": {"atoms": 330, "nearest_image_Å": 16.1}}}, "notes_on_the_results": {"notes_with_values_in_HSE06_unless_they_name_another_method": ["The search of Ca_La–v_O went no further than +2, though its parts alone reach +3 in all, so near the valence band a level may be missing and the binding too weak."]}, "run_times": ["search of many r²SCAN relaxations, four at a time, in the small cell, 10 runs (79 to 80 atoms): 330 to 1,095 s each on 16 vCPUs (AMD EPYC).", "r²SCAN relaxation, in the main cell, 26 runs: 46 to 398 s each on 8 vCPUs (AMD EPYC, Intel Xeon).", "HSE06 band edges, in the primitive cell (10 atoms): 12 s on 32 vCPUs (AMD EPYC).", "r²SCAN band edges, in the primitive cell, 2 runs (10 atoms): 6 to 11 s each on 32 vCPUs (AMD EPYC).", "HSE06 relaxation, in the main cell, 13 runs: 6 to 30 s each on one H100.", "r²SCAN relaxation, in the large cell, 4 runs: 5 to 9 s each on one H100.", "PBE0 relaxation, in the main cell, 5 runs: 6 to 23 s each on one H100.", "PBE0 band edges, in the primitive cell (10 atoms): 12 s on 32 vCPUs (AMD EPYC).", "HSE06 band edges, in the primitive cell (10 atoms): 35 s on 16 vCPUs (Intel Xeon).", "PBE0 band edges, in the primitive cell (10 atoms): 26 s on 16 vCPUs (Intel Xeon)."]}